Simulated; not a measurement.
{"formula": "Sc6C2Se3S", "space_group": "C2/m", "property": "band gap", "method": {"name": "HSE06, without phonons or spin–orbit coupling", "program": "dft", "known_error": "In our tests HSE06 closed several narrow gaps, of up to 0.3 eV, and an optical one of 0.75 eV. A zero can also be false where the real crystal has a lower symmetry."}, "notes": ["The calculation keeps the crystal's symmetry, so it could miss a gap that needs orbitals or charges to order, or atoms to pair."], "values": {"band_gap_eV": 0.0}, "structure": {"cell": {"a": 6.228, "b": 10.785, "c": 6.495, "beta": 108.71}, "sites": [["Sc", "4i", 0.2067, 0, 0.2034], ["Sc", "8j", 0.2498, 0.3191, 0.2065], ["C", "4g", 0, 0.1672, 0], ["Se", "2c", 0, 0, 0.5], ["Se", "4h", 0, 0.3397, 0.5], ["S", "2b", 0, 0.5, 0]], "relaxed_in": "r²SCAN", "starting_structure": "a calculated one from the Alexandria database"}, "ground_state": {"method": "r²SCAN", "program": "dft", "energy_above_hull_meV_per_atom": 0, "band_gap_eV": 0.0, "magnetic_order": "none"}, "run_times": {"this_property": ["HSE06 single point with band energies (12 atoms, 84 k-points, bands at 5 k-points): 2.9 min on 16 vCPUs (AMD EPYC)."]}}